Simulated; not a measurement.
{"formula": "HgZnTe2", "space_group": "Cm", "property": "spin–orbit splittings at the band edges", "method": {"name": "r²SCAN with spin–orbit coupling", "program": "dft", "known_error": "In our tests on 11 semiconductors with no atom heavier than tellurium, r²SCAN's split-off energies were typically 5% under the measured ones (in Carrier and Wei, arXiv:cond-mat/0403409), while its gaps are usually too narrow, and its spin splittings have had only one test against measurement (Sakano et al., arXiv:1205.3005)."}, "notes": ["The bands, and so the gap, were made self-consistent with spin–orbit coupling, with no atom moved.", "The remaining notes are on the crystal's structure and ground state.", "The ground state's two gaps alone don't show whether spin–orbit coupling has inverted the bands.", "Without spin–orbit coupling, a narrow gap in r²SCAN+rVV10 of a compound of Sb, Te, Hg or Tl can be too wide as well as too narrow.", "With spin–orbit coupling a gap in r²SCAN+rVV10 is usually too narrow, unless the bands are inverted, so it needn't be nearer the real one than the gap without."], "caution": "Some of these results are doubtful; see the notes after them.", "structure": {"cell": {"a": 14.747, "b": 4.436, "c": 7.739, "beta": 99.67}, "sites": [["Hg", "2a", 0, 0, 0], ["Hg", "2a", 0.2449, 0, 0.7335], ["Zn", "2a", 0.4938, 0, 0.4837], ["Zn", "2a", 0.7486, 0, 0.2426], ["Te", "2a", 0.194, 0, 0.0683], ["Te", "2a", 0.4384, 0, 0.7892], ["Te", "2a", 0.6747, 0, 0.5302], ["Te", "2a", 0.9301, 0, 0.3169]], "relaxed_in": "r²SCAN+rVV10", "starting_structure": "a calculated one from the Alexandria database"}, "values": {"r²SCAN_gap_without_the_coupling_eV": 0.54, "r²SCAN_gap_with_the_coupling_eV": 0.31, "valence_top_at": "Γ", "conduction_bottom_at": "Γ", "valence_spin_splitting_meV": 0, "valence_spin_splitting_coefficient_α_eV_Å": 0.34, "conduction_spin_splitting_meV": 0, "conduction_spin_splitting_coefficient_α_eV_Å": 0.2}, "ground_state": {"method": "r²SCAN+rVV10", "program": "dft", "energy_above_hull_meV_per_atom": 8, "magnetic_order": "none"}, "notes_on_the_results": {"notes": ["In so narrow a gap the coupling may have inverted the bands, which this calculation doesn't check.", "r²SCAN's gap with the coupling, 0.31 eV, is well under HSE06's with spin–orbit coupling, 0.69, which can make the spin splittings many times too large.", "Without the coupling, the valence edge at Γ has three levels within 138 meV. With it, the second pair of levels there lies 82 meV lower than the first, and the third 849 meV lower. The closest fit to one threefold level has a split-off energy of 803 meV. That doesn't count as a value, since without the coupling another level lies 752 meV lower, and the coupling here may be strong enough to mingle the two.", "Without the coupling, the conduction edge isn't a threefold level that lies clear of the other bands, so it gets no split-off energy.", "Spins at the valence edge: the band's two branches lie within 1 meV of each other. Near Γ they part by 2αk, with a linear coefficient α of 0.34 eV Å along [0 1 0], 0.12 roughly along [0 0 1], and next to nothing at right angles to both. The spins keep mostly to one axis, roughly along [1 0 2]. Their component along it makes up 98% of their squared length, with each direction of k weighted by its splitting squared. But the spin–orbit field that splits the branches keeps less to one axis than the spins do, since they follow it more fully along some axes than along others. The field's share, which is the largest α² over the sum of α² along α's three principal axes, is 90%, and counts as the overall share. Rashba's pattern makes up 59% of the spins' squared length, with the same weights.", "Spins at the conduction edge: the band's two branches lie within 1 meV of each other. Near Γ they part by 2αk, with a linear coefficient α of 0.20 eV Å along [0 1 0], 0.07 roughly along [1 0 −1], and next to nothing at right angles to both. The spins mix Rashba's pattern with Dresselhaus's. Their component along any one axis makes up at most 88% of their squared length, with each direction of k weighted by its splitting squared. Rashba's pattern makes up 48% of the spins' squared length, with the same weights."]}, "run_times": {"this_property": ["r²SCAN single point, 2 runs (8 atoms): 12 s (36 k-points) and 31 s (160 k-points) on 4 vCPUs (AMD EPYC).", "r²SCAN single point with band energies (8 atoms, 96 k-points, bands at 141 k-points): 16 s on 16 vCPUs (AMD EPYC).", "r²SCAN single point with band energies, 2 runs (8 atoms, 96 k-points): 24 s (bands at 5 k-points) and 25 s (bands at 11 k-points) on 4 vCPUs (AMD EPYC).", "r²SCAN+SOC single point with band energies (8 atoms, 72 k-points, with a search for the band edges over many further k-points): 41 s on 16 vCPUs (AMD EPYC).", "Together these used 21 vCPU-minutes."]}}